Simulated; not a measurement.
{"material": "amorphous Zr₅₂Al₂₄Si₁₉Hf₅ oxynitride with 36% N", "family": "amorphous high-κ oxides", "design": {"base": "Zr", "second": "Hf", "second_percent": 5, "third": "Al", "third_percent": 24, "fourth": "Si", "fourth_percent": 19, "nitrogen": 36}, "nominal_atomic_percent": {"Al": 9.25, "Hf": 1.93, "N": 22.12, "O": 39.32, "Si": 7.33, "Zr": 20.05}, "method": "One cell of this glass, which learned potentials quenched from the melt and DFT then relaxed. One cell's values scatter about the glass's. Springs kept the hot anions from pairing. So fast a quench leaves more disorder than a real glass has, and the composition may really crystallise or unmix. VASP then calculated the cells in r²SCAN+rVV10 at one k-point, without spin. A learned potential proposes how the ions follow a strain or a field, and directions in which it slides are pinned. That can leave one cell's modulus a fifth too high. The moduli are Voigt's averages, an upper bound. Neighbours are counted within 1.32 times the cation's usual distance to its three nearest anions, and their means are over the cations. The mean bond length averages each kind of bond's median. The formation energy is from the elements' crystals and molecules, with no correction. The electrons' responses are plain r²SCAN's. The spectrum is of independent electrons on a finer mesh, with the empty bands raised by HSE06's shift. Tauc's line is fitted where α is 30,000 to 200,000 per cm, and no gap is given where it ends well below the cells' lowest transitions. The index is at 633 nm, from ε∞ in a finite field, with that spectrum's dispersion.", "check_against_measurements": {"summary": "Against measurements on dense films and bulk glasses of oxides and oxynitrides, this method's mean error, and its root-mean-square error in a change, were: density 1% low and 5% (45 cases); Young's modulus 18% low and 21% (29 cases); index 1% high and 3% (34 cases); dielectric constant κ 3% low and 37% (76 cases); Tauc gap 13% low and 23% (31 cases, and 1 with no value). Over amorphous materials of all sorts, they were 1% high and 2% for 50 bond lengths, and 1% high and 13% for 53 coordination numbers. No formation energy or thermal conductivity was compared.", "properties": {"density": {"bar": "met", "least_change_taken_as_resolved": "12%"}, "Young's modulus": {"bar": "missed, with an error in a change of 21% (23% among films), against a bar of 11% and 64% for predicting no change", "least_change_taken_as_resolved": "26%"}, "refractive index": {"bar": "missed, with an error in a change of 4.1% among films, against a bar of 3.5% and 19% for predicting no change", "least_change_taken_as_resolved": "7%"}, "dielectric constant κ": {"bar": "missed, with an error in a change of 37% (45% among films), against a bar of 15% and 90% for predicting no change", "least_change_taken_as_resolved": "57%"}, "Tauc gap": {"bar": "missed, with an error in a change of 23%, against a bar of 9% and 39% for predicting no change", "least_change_taken_as_resolved": "26%"}, "mean bond length": {"bar": "missed, with an error in a change of 2.7% among films, against a bar of 2% and 22% for predicting no change", "least_change_taken_as_resolved": "4%"}, "mean coordination number": {"bar": "missed, with an error in a change of 13% (15% among films), against a bar of 10% and 69% for predicting no change", "least_change_taken_as_resolved": "17%"}}}, "known_limit": "In the comparison with measurements, five of nine films with much La or Zr had a calculated κ of 1.6 to 1.8 times the measured one, though two of LaLuO₃ had a third too little. So a rise in κ that comes from adding either may not be real.", "atoms_in_the_cell": {"Al": 10, "Hf": 2, "N": 22, "O": 40, "Si": 7, "Zr": 20}, "density_g_per_cm3": 4.889, "youngs_modulus_gpa": 158.7, "mean_coordination": 5.359, "mean_bond_length_angstrom": 2.023, "formation_energy_ev_per_atom": -2.698, "static_dielectric_constant": 18.268, "refractive_index": 2.216, "tauc_gap_ev": 3.586, "bulk_modulus_gpa": 126.895, "shear_modulus_gpa": 61.437, "electronic_dielectric_constant": 4.682, "hse06_gap_between_levels_at_gamma_ev": 3.722, "failures": [], "structure_from_the_learned_potential": {"cubic_cell_side_angstrom": 10.69, "positions_angstrom": {"Al": [[10.169, 10.684, 7.416], [6.314, 0.132, 5.015], [3.742, 5.269, 10.44], [5.243, 1.973, 9.904], [10.169, 8.295, 8.374], [8.774, 2.516, 4.723], [8.42, 10.113, 3.424], [6.327, 7.958, 4.987], [10.256, 2.888, 7.744], [4.296, 0.944, 7.158]], "Hf": [[6.062, 10.067, 0.692], [9.165, 9.137, 0.568]], "N": [[5.225, 1.321, 0.94], [10.311, 10.458, 3.293], [7.692, 1.123, 4.269], [8.604, 8.388, 2.389], [2.359, 0.98, 3.015], [9.674, 5.81, 5.193], [3.355, 7.121, 7.961], [6.868, 5.288, 8.322], [4.525, 7.927, 5.254], [6.219, 6.672, 3.602], [7.842, 5.278, 0.303], [10.658, 8.3, 4.906], [0.277, 5.272, 0.368], [0.339, 4.565, 8.318], [5.295, 6.278, 10.518], [5.945, 0.23, 6.751], [3.413, 6.694, 2.919], [10.259, 7.713, 10.114], [2.039, 1.529, 0.38], [2.589, 6.785, 0.133], [0.903, 7.667, 1.856], [3.022, 4.037, 0.92]], "O": [[6.761, 1.644, 9.002], [10.127, 2.904, 5.933], [8.934, 9.396, 7.61], [5.593, 3.717, 9.898], [7.84, 3.622, 3.383], [0.882, 1.958, 8.654], [7.96, 10.509, 10.133], [2.204, 3.813, 6.236], [0.562, 9.839, 8.539], [7.67, 3.637, 5.881], [10.163, 0.243, 0.478], [1.553, 6.12, 5.492], [0.198, 5.146, 2.999], [8.803, 3.455, 8.899], [10.195, 2.71, 3.36], [3.345, 1.285, 5.606], [9.197, 1.32, 7.947], [6.346, 8.04, 8.163], [8.85, 6.926, 8.108], [8.504, 5.877, 2.709], [5.027, 8.61, 1.501], [4.944, 2.737, 3.392], [10.368, 2.791, 0.583], [7.168, 6.811, 6.066], [7.923, 2.572, 1.023], [0.242, 0.162, 5.905], [4.586, 5.199, 5.039], [3.884, 1.456, 8.86], [7.456, 0.019, 2.006], [3.267, 10.074, 7.508], [0.593, 7.34, 7.339], [2.368, 3.819, 3.631], [4.821, 10.663, 3.976], [2.984, 4.45, 9.057], [2.954, 9.38, 10.45], [5.014, 2.848, 6.833], [2.213, 9.694, 4.63], [7.272, 9.344, 4.656], [7.315, 8.332, 0.168], [5.397, 9.881, 9.5]], "Si": [[6.436, 5.136, 9.991], [0.479, 9.896, 4.638], [4.548, 6.582, 4.147], [0.82, 6.933, 0.284], [3.243, 0.313, 4.278], [0.119, 6.913, 5.816], [7.27, 6.8, 7.691]], "Zr": [[2.051, 5.403, 7.556], [8.864, 1.66, 10.124], [7.016, 10.121, 8.214], [2.955, 8.281, 1.638], [2.064, 5.352, 2.177], [0.466, 1.222, 2.063], [4.369, 7.989, 9.456], [6.82, 3.286, 7.657], [6.705, 1.968, 2.57], [1.426, 3.416, 10.138], [7.71, 5.344, 4.597], [3.909, 3.367, 5.132], [10.07, 7.223, 3.188], [7.002, 6.937, 1.602], [3.508, 2.211, 1.802], [2.159, 0.286, 9.403], [2.975, 8.418, 6.453], [9.47, 5.442, 9.455], [9.252, 4.133, 1.776], [0.643, 4.148, 4.807]]}}, "structure_relaxed_by_dft": {"cubic_cell_side_angstrom": 10.689, "positions_angstrom": {"Al": [[10.172, 0.008, 7.417], [6.311, 0.113, 5.005], [3.738, 5.294, 10.453], [5.249, 1.964, 9.887], [10.174, 8.302, 8.36], [8.767, 2.51, 4.729], [8.416, 10.096, 3.429], [6.31, 7.95, 4.996], [10.237, 2.907, 7.751], [4.293, 0.955, 7.15]], "Hf": [[6.077, 10.058, 0.678], [9.175, 9.145, 0.566]], "N": [[5.236, 1.321, 0.931], [10.307, 10.44, 3.283], [7.697, 1.107, 4.272], [8.592, 8.371, 2.38], [2.364, 0.947, 2.993], [9.682, 5.785, 5.201], [3.348, 7.128, 7.969], [6.864, 5.297, 8.31], [4.506, 7.929, 5.275], [6.189, 6.66, 3.612], [7.85, 5.275, 0.309], [10.644, 8.289, 4.902], [0.314, 5.297, 0.357], [0.34, 4.574, 8.316], [5.304, 6.266, 10.516], [5.924, 0.201, 6.739], [3.378, 6.708, 2.946], [10.273, 7.712, 10.098], [2.042, 1.553, 0.385], [2.616, 6.819, 0.152], [0.89, 7.714, 1.841], [3.042, 4.045, 0.923]], "O": [[6.755, 1.62, 8.975], [10.112, 2.904, 5.943], [8.94, 9.401, 7.597], [5.64, 3.695, 9.853], [7.839, 3.611, 3.38], [0.831, 1.957, 8.682], [7.972, 10.52, 10.138], [2.193, 3.796, 6.231], [0.558, 9.844, 8.541], [7.654, 3.633, 5.875], [10.171, 0.25, 0.487], [1.548, 6.104, 5.484], [0.185, 5.139, 2.983], [8.815, 3.468, 8.905], [10.183, 2.7, 3.39], [3.339, 1.269, 5.596], [9.168, 1.321, 7.933], [6.356, 8.045, 8.171], [8.861, 6.936, 8.102], [8.492, 5.885, 2.735], [5.039, 8.573, 1.475], [4.951, 2.733, 3.389], [10.379, 2.809, 0.608], [7.183, 6.818, 6.062], [7.933, 2.555, 1.023], [0.254, 0.15, 5.905], [4.558, 5.199, 5.06], [3.88, 1.466, 8.853], [7.451, 0.003, 2.013], [3.264, 10.078, 7.513], [0.616, 7.353, 7.33], [2.359, 3.798, 3.614], [4.817, 10.641, 3.967], [2.988, 4.468, 9.069], [2.96, 9.418, 10.477], [5.014, 2.83, 6.822], [2.209, 9.675, 4.627], [7.267, 9.323, 4.647], [7.333, 8.334, 0.158], [5.405, 9.89, 9.494]], "Si": [[6.449, 5.134, 9.98], [0.472, 9.884, 4.632], [4.52, 6.585, 4.166], [0.846, 6.962, 0.281], [3.237, 0.295, 4.266], [0.115, 6.903, 5.816], [7.275, 6.804, 7.689]], "Zr": [[2.069, 5.395, 7.548], [8.893, 1.667, 10.122], [7.031, 10.138, 8.2], [2.959, 8.314, 1.673], [2.065, 5.341, 2.185], [0.457, 1.228, 2.082], [4.369, 7.993, 9.461], [6.815, 3.285, 7.672], [6.71, 1.957, 2.567], [1.432, 3.427, 10.139], [7.696, 5.34, 4.608], [3.901, 3.355, 5.128], [10.079, 7.224, 3.178], [6.987, 6.95, 1.606], [3.519, 2.21, 1.785], [2.158, 0.294, 9.41], [2.951, 8.429, 6.461], [9.499, 5.474, 9.463], [9.215, 4.138, 1.776], [0.633, 4.136, 4.812]]}}, "run_times": ["melt and quench on the learned potential PET-MAD-S 1.6, 6 runs (96 to 104 atoms): 3,277 to 5,181 s each on 4 vCPUs (Intel Xeon).", "r²SCAN+rVV10 relaxation in VASP, 6 runs (96 to 104 atoms): 198 to 583 s each on 16 vCPUs (AMD EPYC, Intel Xeon).", "r²SCAN response to a field in VASP, 4 runs (96 to 104 atoms): 1,049 to 1,857 s each on 16 vCPUs (AMD EPYC, Intel Xeon).", "r²SCAN+rVV10 force constants in VASP, 4 runs (96 to 104 atoms): 380 to 718 s each on 16 vCPUs (AMD EPYC).", "r²SCAN+rVV10 elastic constants in VASP, 6 runs (96 to 104 atoms): 593 to 1,120 s each on 16 vCPUs (AMD EPYC, Intel Xeon).", "HSE06 levels in VASP, 4 runs (96 to 104 atoms): 141 to 292 s each on 16 vCPUs (AMD EPYC, Intel Xeon).", "r²SCAN optical spectrum in VASP, 4 runs (96 to 104 atoms): 459 to 1,352 s each on 16 vCPUs (AMD EPYC, Intel Xeon)."]}